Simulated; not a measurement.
{"film": "amorphous In–Ga–Zn oxide (In:Ga:Zn = 3:2:1)", "defect": "an oxygen vacancy", "method": "Plane-wave PAW DFT in VASP 6.6.1, with the potentials In_d, Ga_d_GW, Zn, O and H, at 450 eV, in a periodic amorphous cell of about 72 metal atoms, made self-consistent at the one k-point (¼, ¼, ¼). Each run begins with a rough one in PBEsol, which in a charged cell gives a BRMIX warning, as it starts from neutral atoms. Every run is a single point at a structure that r²SCAN relaxed in our DFT code, in a cell that a learned potential had quenched. A defect's structure is a minimum from a search about one site. It needn't be the lowest there, nor its charge the stable one. The cell has one defect for about 100 O, and a uniform background cancels any charge. Its O are matched to the perfect film's by the least movement, which also names any vacant site, and a distance from the defect is from the nearest of that site and its H. r²SCAN and LAK are meta-GGAs, and HSE06 is a screened hybrid. A shift is a core electron's binding energy, as XPS sees it, less its element's mean in the perfect cell. An initial-state shift has no hole, and is that of the depth of r²SCAN's 1s level, for the metals too. A shift with the hole comes from the cost in total energy of taking an electron from one atom's O 1s, In 3d, Ga 2p or Zn 2p shell and out of the cell, while the valence electrons relax, without spin, and the atoms and the other core electrons are held. That cost less the 1s level's depth is set against its mean over eight O, or two atoms of that metal, drawn at random from the perfect cell, and the difference is added to the initial-state shift. A defect's cell is aligned with the perfect one on the levels of the half of the atoms that lie furthest from the defect. The atoms described are any hydroxyl's O, the nearest metal to any H on metal and, where electrons are trapped, the nearby metal or pair of metals whose spheres gain most s electrons in r²SCAN. Beside an H, those must also match the metals that hold the electrons in our DFT code. If that leaves no O or no metal, the most changed one is added, which is that within 4 Å whose 1s level the defect moves most, up or down. In, Ga and Zn count as bonded to O within 2.65, 2.35 and 2.5 Å, and to H within 2.45, 2.2 and 2.25, and H to O within 1.3.", "film's_making": "The film is modelled by 8 cubic, periodic and stoichiometric cells of 174 atoms, with no surface and no hydrogen of their own. A learned potential cooled each from a melt, at 10 K/ps from 1,900 to 700 K, at no pressure. r²SCAN relaxed the cells to zero pressure, though a cube keeps a shear stress of about 1 GPa, and aged them: it put a vacancy (neutral, and +2) or a proton at each O, or a hydride beside each metal atom, relaxed, undid that and relaxed again, and kept any form that was over 0.04 eV lower with no O–O or metal–metal bond. A wider search can still find lower ones. A sputtered or ALD film isn't made so, and its structure may differ.", "known_errors": "An initial-state shift can have the wrong sign beside a defect: in our first 450 or so defects, r²SCAN's hole added 0.4 to 1.0 eV at a hydroxyl, and took 0.3 to 1.0 eV from a metal with trapped electrons, 0.2 ± 0.1 from a hydride's metal and 0.1 ± 0.2 from an O beside a vacancy. Beside a charged defect that was alone, with no free carriers, the shifts would be roughly 0.2 eV higher for each positive charge and lower for each negative one, which can be 100% of them, and that isn't added. The few drawn atoms leave the zero of the shifts with a hole unsure by about 0.04 eV, or 8% of a shift of 0.5 eV. In five defects' cells, a cutoff of 600 eV or four k-points moved r²SCAN's shifts by at most 0.01 eV, or 2% of their mean size. Between gases, such shifts were within about 5% of those of PySCF with all electrons, though each metal had only two or three gases. No larger cell was tried, and no second code has repeated a film.", "lab_check": "Against hydroxyls' measured O 1s shifts in eight crystalline hydroxides and oxyhydroxides, r²SCAN's were 14% (0.16 eV) off on average, mostly too small, which passes our bar of 25%. LAK's and HSE06's were 12% off. In amorphous InGaZnO₄, ZnGa₂O₄ and ZnAl₂O₄, seven separations of O 1s from a metal's line, less the same in that metal's own oxide, were 92% (0.23 eV) off in r²SCAN, which misses that bar, though the sources themselves scatter by 0.1 to 0.3 eV. The shifts of metal–metal bonds in GaSe and InSe had the right sign and were 33% too small, but are too few for a test. No shift at a vacancy or a hydride was checked.", "series": "XPS shifts: oxygen vacancies in amorphous In–Ga–Zn oxide (In:Ga:Zn = 3:2:1)", "cell": {"name": "cell 3, site 129", "atoms_with_no_defect": "In36 Ga24 Zn12 O102", "side_Å": 12.99, "film's_density_g/cm³": 6.15}, "charge": "0", "metals_about_the_vacant_site_in_the_perfect_film": "InGaZn2", "atoms_within_4_Å_of_the_defect_or_described_below,_by_their_numbers_in_this_cell,_xyz_in_Å": "the vacant site: 0.00 0.00 0.00; Ga 56: 0.72 -1.36 -0.81; Zn 68: 1.23 0.85 -1.38; O 90: -0.35 -1.98 0.66; In 12: 1.10 1.17 1.81; Zn 60: -2.43 0.00 -0.63; O 128: 1.20 2.29 0.00; O 152: -1.48 -0.01 -2.26; O 91: -2.26 1.77 0.11; O 101: 0.44 -0.53 2.81; O 166: 2.80 -0.17 1.36; Ga 47: -1.15 -1.50 2.53; O 117: -0.66 2.36 2.29; O 165: 2.36 -2.25 -1.18; In 20: -0.64 3.41 0.41; O 130: 0.17 -2.36 -2.60; O 98: 0.96 1.63 -3.16; O 110: -2.52 -0.27 2.73; Zn 70: -2.65 1.60 2.11; O 106: 3.42 1.18 -1.28; In 22: -1.53 1.90 -3.05", "about_this_form": ["In r²SCAN this form's highest filled level lies 0.3 to 0.7 eV under the conduction edge. "], "atoms": [{"line": "O 1s of atom 166", "is": "the most changed O within 4 Å", "neighbours_(and_how_many_O_each_metal_has)": "Ga at 1.81 Å (4 O), In at 2.14 Å (6 O), In at 2.21 Å (5 O)", "from_the_defect_Å": 3.12, "in_the_perfect_film": "Ga at 1.90 Å (4 O), Ga at 1.99 Å (4 O), In at 2.26 Å (6 O), In at 2.41 Å (6 O)", "moved_from_there_Å": 0.41, "initial-state_shift_in_r²SCAN_eV": -0.15, "of_which_the_change_from_the_perfect_film_eV": -0.89, "shift_with_the_hole_eV": {"r²SCAN": -0.2, "LAK": -0.18, "HSE06": -0.22}}, {"line": "Ga 2p of atom 56", "is": "a metal with a share of the trapped electrons", "neighbours": "O at 1.90, 1.92 and 2.12 Å; nearest metal Zn at 2.34 Å", "from_the_defect_Å": 1.74, "in_the_perfect_film": "O at 1.81, 1.83, 1.87 and 1.99 Å; nearest metal In at 3.04 Å", "moved_from_there_Å": 1.03, "s_electrons_gained_in_r²SCAN": 0.13, "initial-state_shift_in_r²SCAN_eV": -0.04, "of_which_the_change_from_the_perfect_film_eV": -0.38, "shift_with_the_hole_eV": {"r²SCAN": -0.56, "LAK": -0.58, "HSE06": -0.62}}, {"line": "Zn 2p of atom 68", "is": "a metal with a share of the trapped electrons", "neighbours": "O at 1.97, 1.99 and 2.21 Å; nearest metal Ga at 2.34 Å", "from_the_defect_Å": 2.04, "in_the_perfect_film": "O at 1.89, 1.94, 2.03 and 2.21 Å; nearest metal In at 2.97 Å", "moved_from_there_Å": 0.82, "s_electrons_gained_in_r²SCAN": 0.09, "initial-state_shift_in_r²SCAN_eV": 0.68, "of_which_the_change_from_the_perfect_film_eV": 0.31, "shift_with_the_hole_eV": {"r²SCAN": -0.02, "LAK": -0.05, "HSE06": -0.12}}], "other_atoms_within_4_Å": {"columns": "the atom (and its neighbours), its distance from the defect in Å, its initial-state shift in r²SCAN, and the change in that from the perfect film, in eV", "rows": ["O 90 (InGa2) 2.12 -0.02 -0.12", "In 12 (5 O, was 6 O) 2.42 -0.10 0.20", "Zn 60 (3 O, was 4 O) 2.51 0.24 0.34", "O 128 (In3Zn) 2.58 0.23 0.30", "O 152 (In2Zn, was In2Zn2) 2.70 -0.27 -0.14", "O 91 (InGaZn2) 2.87 -0.38 0.19", "O 101 (In2Ga) 2.90 -0.35 0.13", "Ga 47 (5 O) 3.16 0.03 0.14", "O 117 (In3Zn) 3.35 -0.19 0.09", "O 165 (In2Ga) 3.47 -0.34 -0.42", "In 20 (6 O) 3.49 -0.04 -0.03", "O 130 (In3Ga, was In3) 3.51 0.60 0.66", "O 98 (InGaZn2, was GaZn2) 3.68 0.15 0.14", "O 110 (Ga2Zn) 3.72 0.03 -0.03", "Zn 70 (5 O) 3.75 -0.04 0.01", "O 106 (In2GaZn, was In2Ga) 3.84 0.25 0.31", "In 22 (6 O) 3.90 -0.08 -0.04"]}, "initial-state_shifts_in_r²SCAN_of_the_cell's_101_O": {"mean_change_from_the_perfect_film_of_the_12_within_4_Å_eV": 0.02, "greatest_eV": {"here": 0.64, "at_the_same_sites_in_the_perfect_film": 0.74}, "number_over_+0.8_eV": {"here": 0, "at_the_same_sites_in_the_perfect_film": 0}}, "mean_seconds_for_one_hole_on_16_vCPUs,_with_the_last_two_starting_from_r²SCAN's_orbitals": {"the start in PBEsol": 257, "r²SCAN": 399, "LAK": 508, "HSE06": 2821}, "run_times": ["r²SCAN ground state, with core levels and field gradients, in VASP, 2 runs (173 to 174 atoms): 499 to 928 s each on 16 vCPUs (AMD EPYC, Intel Xeon).", "single points with a core hole in r²SCAN, then LAK, then HSE06, in VASP, 3 runs (173 atoms): 3,343 to 4,329 s each on 16 vCPUs (AMD EPYC).", "LAK ground state, with core levels and field gradients, in VASP (173 atoms): 984 s on 16 vCPUs (AMD EPYC).", "HSE06 ground state, with core levels and field gradients, in VASP (173 atoms): 3,729 s on 16 vCPUs (AMD EPYC)."]}